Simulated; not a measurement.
{"step": "NiCl2* → NiCl* + Cl*", "covered_by": "Ni*, 9 in the cell, or 7.8 a nm²", "face": "NiSi(111)", "about": "Part of a network of reactions for the thermal atomic layer deposition of NiSi on itself. The slab was cut from the crystal at rev-vdW-DF2's lattice (a = 5.156, b = 3.364, c = 5.600 Å), and is 8.2 Å thick, with its lowest 57% of atoms held and Ni and Si outermost. In rev-vdW-DF2 it had the lowest surface energy, by only 1 to 3%, of 39 endings of 9 low-index faces that aren't polar, each in its smallest cell, at chemical potentials midway between those of the film's equilibria with its two neighbouring solids. In rev-vdW-DF2's tests of this slab with Cl, CO and an adatom, a finer k-mesh than the energies' moved an energy of adsorption by up to 0.01 eV (0.8%), a wider cell (where the site was the same) by 0.009 eV (0.7%), and more held layers by 0.03 eV (2.3%), where the percentages are of those energies' mean size.", "method": "Plane-wave PAW DFT in our DFT code. rev-vdW-DF2 made the structures and vibrations, from starts that learned potentials proposed, and r²SCAN+rVV10, optB88-vdW and RPBE are single points on those structures. optB88-vdW is close kin to rev-vdW-DF2, so their agreement shows little. RPBE has no dispersion, so it binds large fragments too weakly, to the slab and to each other. A star marks what is adsorbed. Energies are electronic, with no zero-point energy unless they say so. PET-MAD ran with D3 dispersion. The slab is Ni42Si48, with its lowest 51 atoms held, in a cell of 1.16 nm² by 25 Å, with a dipole correction. Its k-mesh is 2×2 shifted for structures and 3×3 shifted for energies, which are extrapolated from a Gaussian smearing of 0.2 eV. Each energy had a search for lower electronic states. rev-vdW-DF2's also tested for a magnet, and the other methods have spin only where it found one. But r²SCAN+rVV10, which favours magnets, was tried with spin on this layer in any case. In a bond or a structure the slab's atoms are marked (s) and the layer's (l), and z is from the slab's highest atom under the layer alone. Atoms count as bonded within 1.22 times the sum of their covalent radii plus 0.1 Å, and hollows of different stacking aren't told apart. Wavenumbers are with the slab held still, so by the reduced mass the stretch of a bond to one of its atoms is too low, by up to about half where that atom is much the lighter. The layer is held still too, so the stretch of a heavy atom's bond to one of its light atoms can be several times too low. The layer serves as the surface. Its atoms stay near their places in the lowest arrangement found in which all touch the slab, and none of the slab's moves by over about 1.8 Å. Each energy is taken against that layer alone. Whatever the equation names is added to the whole layer. Whether such a layer would form, or last at a process's temperature, isn't tested here. Each reactant and product is at its lowest found, in a cell of its own with the whole layer.", "the_layer_alone_in_rev-vdW-DF2": {"copies_by_their_bonds": {"Ni to 1 Ni and 3 Si": 6, "Ni to 2 Ni and 3 Si": 3}, "contacts_of_bonding_length_between_copies": {"Ni–Ni": 9}}, "search": "The learned potential PET-MAD began 18 scans and 40 guesses with the bonds half made, and refined the lowest. DFT tried 3 of its lowest paths, and a lower one may exist. Moves between sites are taken to be faster than the step.", "known_errors": ["Against 15 barriers of small molecules on Ru, Rh, Ir and NiAl, derived from measurements (three are those of functionals that match molecular beams, one of them RPBE), the mean absolute error was 0.41 eV (46% of the mean size) in rev-vdW-DF2, 0.50 (55%) in r²SCAN+rVV10, 0.35 (39%) in optB88-vdW and 0.16 (18%) in RPBE. On average rev-vdW-DF2 put the 7 from the gas 0.56 eV (77%) too low, the 5 splittings on the surface 0.29 eV (31%) too low and the 3 recombinations 0.28 eV (22%) too high. In rev-vdW-DF2, 29 differences between them of over 0.2 eV (0.87 on average) were 58% off, and 86% had the right sign. So rev-vdW-DF2 missed our pass mark (0.2 eV and 25%, with differences under 50% off and 85% right in sign). RPBE met it. Trends between faces are barely tested. No measured case had a halogen, a precursor or a large ligand, or was on Mo or a silicide.", "In all 26 whole reactions that were checked against tabulated enthalpies (of metal halides, carbonyls and RuO₄), all four methods put the way from the gaseous precursor to the film too far uphill, by a mean 1.6 to 1.9 eV a molecule (47% to 57% of the mean size). Their spread doesn't show this error, and how it's shared among the steps is unknown.", "That check is of clean faces. Among spectators only two values were checked, water's binding among O on Ru and CO's barrier to burning among O on Rh (with 0.44 of a layer, against the measured 0.5), and the mean absolute error was 0.18 eV (20% of the mean size) in rev-vdW-DF2, 0.33 (37%) in r²SCAN+rVV10, 0.18 (21%) in optB88-vdW and 0.27 (30%) in RPBE. These are too few for a pass.", "A lower arrangement may exist. A fragment that is no step's reactant has seldom had such a start.", "Of 161 random states and tops on covered faces, a search twice as long from another seed found one lower by over 0.1 eV for 29 (18%), by 1.12 eV at most, and only a higher one for 25. It found one for 1 of the 2 that had none.", "In 14 random cases with no spin in the narrower cells, VASP's r²SCAN+rVV10 gave the saddles' heights over their two ends within 0.008 eV of this program's on average (1.0% of their mean size), and 0.04 eV at worst."], "outcome": "The top is a saddle that was converged on DFT's forces, with a negative curvature along its mode. DFT relaxations from its two sides gave the structures before and after it. Those could stop at 0.05 eV/Å, so either may be a shelf and no true minimum.", "top_above_the_reactants_eV": {"covered": {"rev-vdW-DF2": 0.26, "r²SCAN+rVV10": 0.23, "optB88-vdW": 0.21, "RPBE": 0.25, "range": "0.05 eV, 21% of their mean size (0.05 eV without RPBE)"}}, "top_above_the_free_molecule_eV": {"covered": {"rev-vdW-DF2": -4.21, "r²SCAN+rVV10": -4.16, "optB88-vdW": -4.17, "RPBE": -3.02, "range": "1.19 eV, 31% of their mean size (0.05 eV without RPBE)", "signs": "agree"}, "clean": {"rev-vdW-DF2": -3.94, "r²SCAN+rVV10": -3.8, "optB88-vdW": -3.82, "RPBE": -2.77}}, "top_above_the_products_eV": {"covered": {"rev-vdW-DF2": 0.49, "r²SCAN+rVV10": 0.52, "optB88-vdW": 0.41, "RPBE": 0.56, "range": "0.15 eV, 30% of their mean size (0.11 eV without RPBE)"}, "clean": {"rev-vdW-DF2": 0.95, "r²SCAN+rVV10": 1.03, "optB88-vdW": 0.97, "RPBE": 1.05}}, "reaction_energy_eV": {"covered": {"rev-vdW-DF2": -0.23, "r²SCAN+rVV10": -0.29, "optB88-vdW": -0.2, "RPBE": -0.31, "range": "0.11 eV, 43% of their mean size (0.09 eV without RPBE)", "signs": "agree"}}, "rise_of_the_top_from_the_clean_face_eV": {"rev-vdW-DF2": -0.27, "r²SCAN+rVV10": -0.36, "optB88-vdW": -0.35, "RPBE": -0.25, "range": "0.11 eV, 36% of their mean size (0.09 eV without RPBE)", "signs": "agree"}, "rates": {"about": "By transition-state theory, at kT/h over the highest in free energy of the top and the two sides, with no tunnelling, diffusion or count of equivalent paths. Where two fragments meet, a constant is per site, and is to be multiplied by both coverages. The adsorbate's atoms vibrate harmonically on a rigid slab, with imaginary modes and those under 50 cm⁻¹ raised to that, which understates the entropy of what is loosely bound. They leave out the layer's own vibrations and the entropy of its arrangements.", "°C": [200, 300, 400], "forward": {"rev-vdW-DF2_zero_point_change_to_the_top_eV": -0.01, "rev-vdW-DF2_prefactor_over_the_top_at_300_°C_per_s": "3.5e+12", "log10_rate_constant_per_s": {"rev-vdW-DF2": [9.8, 10.3, 10.6], "r²SCAN+rVV10": [10.1, 10.5, 10.8], "optB88-vdW": [10.3, 10.7, 11.0], "RPBE": [9.9, 10.4, 10.7], "range": [0.5, 0.4, 0.4], "range_without_RPBE": [0.5, 0.4, 0.4]}}, "backward": {"rev-vdW-DF2_zero_point_change_to_the_top_eV": -0.01, "rev-vdW-DF2_prefactor_over_the_top_at_300_°C_per_s": "3.2e+12", "log10_rate_constant_per_s": {"rev-vdW-DF2": [7.4, 8.3, 8.9], "r²SCAN+rVV10": [7.0, 8.0, 8.6], "optB88-vdW": [8.2, 8.9, 9.5], "RPBE": [6.6, 7.7, 8.4], "range": [1.6, 1.2, 1.1], "range_without_RPBE": [1.2, 0.9, 0.9]}}, "from_the_gas": {"about": "Of an ideal gas that is trapped at every collision, and then either leaves or takes this step, on 15 sites a nm².", "collisions_per_site_and_s_at_10_Pa": [7100.0, 6400.0, 5900.0], "log10_chance_per_collision": {"rev-vdW-DF2": [0.0, 0.0, 0.0], "r²SCAN+rVV10": [0.0, 0.0, 0.0], "optB88-vdW": [0.0, 0.0, 0.0], "RPBE": [0.0, 0.0, 0.0], "range": [0.0, 0.0, 0.0], "range_without_RPBE": [0.0, 0.0, 0.0]}}}, "in_rev-vdW-DF2": {"apart": {"NiCl2*": "Ni to 3 Ni and 2 Si; Cl to 1 Ni; Cl to 2 Ni", "NiCl*": "Ni to 3 Ni and 2 Si; Cl to 2 Ni", "Cl*": "Cl to 2 Ni"}, "along_the_path": {"before": {"eV_against_the_top_on_the_structures_mesh": -0.04, "parting_Ni1–Cl2_Å": 2.6, "bonded": "Ni to 2 Ni and 2 Si; Cl to 2 Ni (×2)"}, "top": {"eV_against_the_top_on_the_structures_mesh": 0.0, "parting_Ni1–Cl2_Å": 3.72, "bonded": "Ni to 2 Ni and 2 Si; Cl to 2 Ni (×2)"}, "after": {"eV_against_the_top_on_the_structures_mesh": -0.27, "parting_Ni1–Cl2_Å": 4.62, "bonded": "Ni to 3 Ni and 2 Si; Cl to 2 Ni (×2)"}}, "at_the_top": {"bonds_to_the_slab_Å": {"Ni1–Si(s)": [2.17, 2.26], "Ni1–Ni(l)": [2.59], "Ni1–Ni(s)": [2.61], "Cl2–Ni(l)": [2.24, 2.24], "Cl3–Ni(l)": [2.31, 2.46]}, "own_bonds_Å": {"Ni1–Cl3": 2.23}, "bader_charge_e": -1.1, "bader_charges_e": {"Ni1": -0.1, "Cl2": -0.52, "Cl3": -0.49}, "work_function_eV": {"the_layer_alone": 4.85, "with_it": 5.14}, "wavenumbers_cm-1": "52 62 83 144 156 178 218 263 278", "structure_Å": "Ni1 0.00 0.00 1.50; Cl2 2.85 -2.17 2.51; Cl3 -1.69 -0.82 2.71; Ni(s) 1.28 0.43 -0.73; Si(s) -0.21 1.83 0.18; Si(s) -0.37 -1.10 -0.33; Ni(l) -2.38 -0.03 0.49; Ni(l) 3.02 -0.68 0.84; Ni(l) 2.87 -3.23 0.54; Ni(l) -1.78 -2.34 0.98"}}, "doubts": ["Some of these results are doubtful; see the notes after them."], "notes_on_the_results": {"doubts": ["On PET-MAD 45 of 112 starts of NiCl2* broke up, so it may split as it lands. Its state is only the lowest that stayed whole.", "On a rigid slab the saddle has no imaginary mode, so its lowest one is left out of the rates."]}, "run_times": ["a search for a fragment's layers with the learned potential PET-MAD (117 atoms): 2,787 s on 16 vCPUs (AMD EPYC).", "anneals by molecular dynamics, and relaxations with a learned potential, and not DFT (99 atoms): 106 s on one shared H100.", "relaxations with a learned potential, and not DFT (99 atoms): 1 s on one shared H100.", "rev-vdW-DF2 relaxation of a slab in our DFT code, 5 runs (99 atoms): 80 to 168 s each on 16 vCPUs (AMD EPYC, Intel Xeon).", "rev-vdW-DF2 single point on a slab in our DFT code, with a search for lower electronic states, 3 runs (99 to 102 atoms): 52 to 388 s each on 16 vCPUs (AMD EPYC, Intel Xeon).", "a search for a fragment's poses with the learned potential PET-MAD (102 atoms): 795 s on 16 vCPUs (AMD EPYC).", "a search for a step's saddles with the learned potential PET-MAD (102 atoms): 920 s on 16 vCPUs (Intel Xeon).", "rev-vdW-DF2 search for a saddle and its ends in our DFT code, with the learned potential PET-MAD choosing the steps (102 atoms): 1,136 s on 16 vCPUs (Intel Xeon).", "r²SCAN+rVV10 single point on a slab in our DFT code, with a search for lower electronic states, 3 runs (99 to 102 atoms): 136 to 349 s each on 16 vCPUs (AMD EPYC, Intel Xeon).", "optB88-vdW single point on a slab in our DFT code, with a search for lower electronic states, 2 runs (99 to 102 atoms): 47 to 61 s each on 16 vCPUs (AMD EPYC).", "RPBE single point on a slab in our DFT code, with a search for lower electronic states, 2 runs (99 to 102 atoms): 71 to 88 s each on 16 vCPUs (AMD EPYC, Intel Xeon).", "r²SCAN+rVV10 single point on a slab in our DFT code, with a search for lower electronic states (102 atoms): 421 s on 32 vCPUs (AMD EPYC).", "rev-vdW-DF2 force constants of an adsorbate by finite differences in our DFT code (102 atoms): 242 s on 16 vCPUs (AMD EPYC)."]}